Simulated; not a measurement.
{"formula": "Mg2Cu2In", "space_group": "P4/mbm", "property": "orbital make-up of the electronic states", "method": {"name": "r²SCAN, with Löwdin's projections of the states", "program": "our DFT code", "known_error": "In our tests on 61 crystals, our DFT code and VASP agreed within 0.05 eV on a centre and 1 point on a share nine times in ten, but another choice of orbitals often changes a share by 10 to 60% of itself, and typically moves a centre by 0.1 eV, or by 0.3 for an early metal's d and 0.7 for a metal's p."}, "notes": ["Our DFT code projects the states on free atoms' orbitals, made orthogonal by Löwdin's method, and our own script averages over energy, so counts and shares are approximate.", "A shell's centre is the mean energy of the middle 80% of its filled states, over all its element's atoms, and its marks are the means around their 10% and 90% points. Its count includes its share of the bonds, so a formally empty shell has one too.", "Energies are from the Fermi level, and states are counted down to −12 eV, or −17 for In 5s and In 5p. A shell may have gaps between its marks, so its centre is a mean and needn't be a level. Weight in a distant band can pull a mark far out, and the centre too.", "Densities of states are of both spins, and are converged to about 5%, except beside narrow peaks and in dips. Those at the Fermi level are averaged over about 0.1 eV, so beside a steep edge they take in its tail.", "These states are calculated without spin–orbit coupling, which would split In 5p."], "caution": "Some of these results are doubtful; see the notes after them.", "structure": {"cell": {"a": 6.995, "c": 3.509}, "sites": [["Mg", "4g", 0.1631, 0.6631, 0], ["Cu", "4h", 0.3726, 0.8726, 0.5], ["In", "2b", 0, 0, 0.5]], "relaxed_in": "r²SCAN", "starting_structure": "a calculated one from the Alexandria database"}, "values": {"filled_shells": {"Cu 3d": {"electrons_per_atom": 9.8, "centre_eV": -3.36, "lower_mark_eV": -4.0, "upper_mark_eV": -2.6}, "In 5s": {"electrons_per_atom": 1.5, "centre_eV": -5.79, "lower_mark_eV": -8.4, "upper_mark_eV": -1.6}, "In 5p": {"electrons_per_atom": 3.1, "centre_eV": -3.03, "lower_mark_eV": -6.3, "upper_mark_eV": -0.6}}, "states_at_the_fermi_level_per_eV_per_atom": 0.24, "mean_states_per_eV_per_atom_in_ranges_from_the_fermi_level": {"−1.5 to 0 eV": 0.32, "−0.3 to 0 eV": 0.27, "0 to 0.3 eV": 0.23, "0 to 1.5 eV": 0.3}, "shares_at_the_fermi_level_percent": {"In 5p": 37, "Cu 3d": 8, "In 5s": 6, "the rest": 49}, "states_at_the_fermi_level_per_eV_per_atom_of_its_element": {"Cu 3d": 0.049, "In 5s": 0.069, "In 5p": 0.44}}, "ground_state": {"method": "r²SCAN", "program": "our DFT code", "energy_above_hull_meV_per_atom": 36, "magnetic_order": "none"}, "notes_on_the_results": {"notes": ["Within 1.5 eV of the Fermi level the density of states, per eV and atom and averaged over about 0.1 eV, is highest (0.42) at the lower end of that range. Within 1.5 eV of the Fermi level it is lowest (0.23) at +0.15 eV.", "The rest of the states lies in shells that aren't named, such as most elements' outer s, or in no orbital, as between the atoms. At the Fermi level it is so large that the named shells are a poor description. Most metals' empty p shells aren't projected on, so their neighbours' counts and shares take in part of that weight."]}, "run_times": {"this_property": ["Our DFT code, r²SCAN single point with density of states (10 atoms, 250 k-points, 1,900-point k-mesh for the density of states): 18 s on 16 vCPUs (AMD EPYC)."]}}